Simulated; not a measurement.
{"material": "amorphous Y₇₆Zr₁₇Si₇ oxide", "nominal_atomic_percent": {"O": 61.83, "Si": 2.67, "Y": 29.01, "Zr": 6.49}, "how_its_cells_were_made": "The learned potential PET-MAD-S 1.6 cooled 6 melts of about 99 atoms (starting temperature 3700 to 4200 K) at 82 to 270 K/ps, with its pressure corrected to DFT's, to 45% of their starting temperature, and then to 300 K in a few ps. VASP, in r²SCAN+rVV10 without spin, then relaxed each glass's atoms and volume at 0 K. Springs kept the hot anions from pairing. So fast a quench leaves more disorder than a real glass has, and the composition may really crystallise or unmix.", "cell": "Number 3 of 6. One cell's values scatter about the glass's.", "atoms_in_the_cell": {"O": 60, "Si": 3, "Y": 28, "Zr": 6}, "structure": {"method": "A learned potential's quench, last relaxed in r²SCAN+rVV10 by our DFT code.", "cubic_cell_side_angstrom": 10.927, "positions_angstrom": {"O": [[8.34, 0.97, 1.28], [6.29, 9.86, 10.45], [9.23, 4.43, 6.5], [9.96, 6.81, 2.05], [0.71, 2.51, 1.94], [8.56, 1.29, 4.11], [4.64, 6.61, 1.6], [2.12, 0.26, 6.52], [3.59, 5.81, 10.01], [6.37, 1.41, 6.64], [10.9, 0.08, 0.38], [6.98, 3.67, 4.85], [8.81, 10.79, 9.67], [1.06, 6.06, 8.37], [4.07, 4.4, 3.26], [5.96, 9.57, 6.11], [1.52, 6.8, 1.31], [9.47, 4.03, 3.54], [0.93, 8.27, 9.88], [7.9, 8.05, 8.04], [6.06, 6.48, 5.22], [4.06, 0.22, 4.08], [1.78, 2.97, 8.64], [10.71, 2.16, 6.54], [0.27, 8.64, 6.95], [4.37, 10.86, 8.44], [4.34, 10.54, 1.55], [5.52, 4.72, 7.48], [1.8, 2.31, 4.61], [9.2, 8.4, 10.73], [3.32, 2.78, 1.07], [3.96, 2.72, 6.68], [5.25, 7.58, 8.35], [7.02, 8.04, 1.18], [6.45, 5.79, 10.37], [3.56, 6.11, 6.17], [6.39, 10.01, 3.04], [1.59, 7.8, 4.21], [4.21, 8.63, 3.53], [0.03, 10.28, 4.4], [4.48, 3.13, 9.56], [1.47, 4.78, 3.29], [6.21, 2.78, 0.94], [7.22, 5.51, 2.66], [8.83, 4.06, 0.88], [9.28, 5.84, 9.33], [6.55, 1.34, 9.39], [0.81, 4.57, 10.67], [0.44, 10.9, 8.72], [2.68, 0.33, 10.67], [3.16, 8.83, 6.51], [8.57, 10.88, 6.7], [8.16, 7.99, 4.41], [1.87, 9.81, 2.01], [7.73, 3.49, 8.47], [3.29, 8.81, 10.76], [9.43, 9.59, 2.29], [1.56, 4.4, 6.53], [10.25, 2.12, 9.77], [10.49, 6.25, 5.11]], "Si": [[2.93, 10.05, 0.81], [4.8, 10.11, 3.09], [10.31, 0.46, 9.85]], "Y": [[10.57, 4.2, 8.44], [10.69, 10.75, 6.57], [4.9, 1.17, 10.73], [4.89, 4.52, 0.63], [3.33, 4.67, 8.11], [1.43, 6.86, 6.26], [6.25, 7.41, 3.07], [5.01, 4.5, 5.27], [5.27, 7.77, 10.63], [2.43, 9.8, 8.61], [8.1, 2.45, 10.5], [8.28, 6.29, 0.63], [10.76, 4.74, 1.77], [1.52, 2.31, 10.76], [2.19, 9.82, 4.51], [6.97, 10.17, 8.28], [4.49, 0.34, 6.34], [8.35, 2.34, 6.09], [10.16, 0.72, 2.59], [8.28, 5.62, 4.76], [0.13, 8.64, 0.96], [7.23, 5.88, 8.35], [10.26, 8.05, 3.89], [0.09, 4.04, 5.01], [9.95, 7.86, 8.67], [7.73, 10.14, 4.8], [2.9, 6.56, 2.93], [7.63, 3.15, 2.7]], "Zr": [[5.86, 2.75, 8.1], [1.89, 2.29, 6.73], [1.73, 6.38, 10.3], [7.99, 9.84, 0.67], [4.89, 7.76, 6.47], [2.51, 3.08, 2.94]]}}, "density": {"method": "The volume that VASP's r²SCAN+rVV10 gave after the learned potential's quench.", "known_error": "It was 4% from the measured density (root mean square) in 45 oxide glasses and dense films.", "g_per_cm3": 5.19}, "thermal_conductivity": {"method": "Calculated by the harmonic theory of Allen and Feldman, in r²SCAN+rVV10 without spin, by our plane-wave PAW DFT code. That relaxed the cell's atoms again at its volume, to 0.003 eV/Å, and found its force constants by perturbation theory, at 500 eV and Γ. They were interpolated to 4×4×4 wavevectors, with the long-ranged forces of the Born charges. A mode's diffusivity sums its couplings to the others by the heat flux, and we gave that sum's delta function a Gaussian's standard deviation of 1.1 meV, which is four spacings of the lower half of the modes. The modes have Bose–Einstein statistics, and the structure is frozen at every temperature. Anharmonicity, the long free paths of sound waves, any electrons' heat and a film's interfaces are left out.", "known_error": "It usually reads low, and it failed its check on films. For about 55 bulk oxide glasses at room temperature, it gave a median 0.8 of the measured value, and 0.65 to 1.1 for eight in ten. About a quarter of those were measured as diffusivities, which we multiplied by our own heat capacities. For 19 oxide and nitride films the median was 0.8 too, but that range was 0.5 to 1.6, and it predicted the changes between one laboratory's films no better than assuming none. In–Zn and In–Ga–Zn oxides read 0.45 to 0.75, and no oxide of Hf or Zr could be checked. Other temperatures are nearly unchecked, and the cold values can be much lower still, as Si₃N₄'s was at 100 K.", "cautions": ["Some of these results are doubtful; see the notes after them."], "at_300_k_w_per_m_k": 0.965, "along_x_y_and_z_at_300_k_w_per_m_k": [1.06, 0.896, 0.939], "by_temperature_w_per_m_k": {"100 K": 0.524, "150 K": 0.71, "200 K": 0.832, "250 K": 0.912, "300 K": 0.965, "400 K": 1.03, "500 K": 1.06, "600 K": 1.08}, "notes_on_the_results": {"cautions": ["In this cell, some interpolated modes away from Γ are imaginary, and are left out."]}}, "dielectric_response": {"method": "Perturbation theory in r²SCAN+rVV10 by our DFT code, on a shifted 2×2×2 mesh, with the ions' part from the harmonic modes at Γ. One soft mode can dominate that part in a cell.", "known_error": "These weren't themselves checked against measurements. In 356 oxide cells both constants were a median 2% above those of a method in VASP, whose static constant erred by about 25% against measured oxides. That one was 1.6 to 1.8 times too high for five of nine films with much La or Zr, and only 0.4 to 0.6 of the four highest measured constants, those of Nb₂O₅, SrTa₂O₆, LaLuO₃ and a bismuth borate.", "electronic_dielectric_constant": 4.01, "static_dielectric_constant": 24.7, "mean_born_charges_e": {"O": -2.39, "Si": 3.24, "Y": 3.77, "Zr": 4.69}}, "notes_on_the_results": {"remarks": ["3 of the 6 melts showed Bragg peaks at first, and ended amorphous only when cooled again, faster."]}, "run_times": ["r²SCAN+rVV10 relaxation, perturbation theory with a field and Allen–Feldman sums in our DFT code (97 atoms): 554 s on 16 vCPUs (AMD EPYC)."]}